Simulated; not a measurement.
{"formula": "Ba2ZrS4", "space_group": "I4/mmm", "property": "relaxed structure and ground state", "method": {"name": "r²SCAN+D4", "program": "dft", "in_general": "The crystal is relaxed with density functional theory in a plane-wave PAW code, using r²SCAN+D4, with spin. That is r²SCAN, a meta-GGA functional, with the D4 correction for dispersion forces. DFT starts from a learned potential's guess (PET-MAD or PET-OMat) where that lies near the starting structure, and from the starting structure too where the guess goes far. A few collinear magnetic orders are tried wherever a moment survives, and the relaxation keeps the starting symmetry unless such an order lowers it. All this is at 0 K, for perfectly ordered crystals, without zero-point energy, spin–orbit coupling or a Hubbard U. D4 adds an attraction between pairs of atoms, whose strength goes by their elements, their numbers of neighbours and their estimated charges, and a term for triples. For many elements the pairs' strength can change abruptly with the number of neighbours, which put steps of up to 40 meV per atom in the energies of their measured crystals as we scaled the cells. Such steps turned up with Be, Na, Mg, K, Ca, Cr, Mn, Fe, Co, Ni, Rb, Sr, Tc, Ru, Pd, In, Sn, Cs, Ba, Eu, Re, Os, Tl and Pb, though seldom with some of them. Smaller ones, of up to about 7 meV per atom, also turned up with some of the other elements, most often Mo and W."}, "notes": ["The dispersion term of r²SCAN+D4 can change abruptly with an atom's number of neighbours. As we scaled measured crystals' cells, this put steps of up to 10 meV per atom in the energies of some with Ba. We didn't check this crystal or its elements' references for such a step. One could make its cell and energy wrong."], "values": {"volume_Å3_per_atom": 27.81, "density_g_per_cm3": 4.21, "formation_energy_eV_per_atom": -2.243, "band_gap_eV": 0.91, "least_direct_gap_eV": 1.07, "magnetic_order": "none"}, "structure": {"cell": {"a": 4.968, "c": 15.779}, "sites": [["Ba", "4e", 0, 0, 0.3581], ["Zr", "2a", 0, 0, 0], ["S", "4c", 0, 0.5, 0], ["S", "4e", 0, 0, 0.1635]], "relaxed_in": "r²SCAN+D4", "starting_structure": "a calculated one from the Materials Project", "before_relaxation": {"space_group": "I4/mmm", "cell": {"a": 4.989, "c": 15.881}, "sites": [["Ba", "4e", 0, 0, 0.3582], ["Zr", "2a", 0, 0, 0], ["S", "4c", 0, 0.5, 0], ["S", "4e", 0, 0, 0.1627]]}}, "notes_on_the_results": {"notes": ["Relaxed Ba₂ZrS₄: space group I4/mmm, 7 atoms in the primitive cell, 27.81 Å³ per atom, 4.21 g/cm³", "Neighbours: Ba has 9 S (1 at 3.07, 4 at 3.34 and 4 at 3.53 Å). Zr has 6 S (4 at 2.48 and 2 at 2.58 Å) [ZrS₆ octahedron]. S1 has 2 Zr at 2.48 Å (180° apart) and 4 Ba at 3.34 Å. S2 has 1 Zr at 2.58 Å and 5 Ba (1 at 3.07 and 4 at 3.53 Å).", "Formation energy: −2.243 eV per atom, from bcc Ba (space group Im-3m), ω-Zr (space group P6/mmm; r²SCAN+D4 puts this form 13 meV per atom lower than hcp Zr) and orthorhombic S₈ (space group Fddd).", "Magnetism: no moments survive from a start with parallel spins.", "Band gap (r²SCAN+D4): 0.91 eV, indirect, from the zone-boundary point k = (0.5, 0.5, 0) to Γ. The least direct gap is 1.07 eV, at Γ. Here k is in the reciprocal axes of the conventional cell."]}, "run_times": {"this_calculation": ["r²SCAN+D4 single point, 3 runs (7 atoms): from 6 s (243 k-points) to 8 s (256 k-points) on 4 vCPUs, summing to 21 s.", "r²SCAN+D4 relaxation (7 atoms, 100 k-points, 5 steps): 12 s on 4 vCPUs (AMD EPYC).", "r²SCAN+D4 single point with band energies, 2 runs (7 atoms, 147 k-points): 7 s (bands at 7 k-points) and 8 s (bands at 66 k-points) on 4 vCPUs.", "Together these used 3.2 vCPU-minutes."]}}